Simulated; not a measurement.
{"formula": "RbLiFe2Cl6", "space_group": "P1", "property": "refractive index and optical absorption", "method": {"name": "r²SCAN+U+rVV10 by independent particles, moved to HSE06's gap, without excitons, local fields, phonons or spin–orbit coupling", "program": "dft", "known_error": "We have no test on magnets, and in our tests on 54 other crystals with direct gaps over 1.2 eV, it missed the refractive index measured below the gap by 3% on average."}, "notes": ["In a magnet one shift for all transitions is crude, and those within an ion's own shell, which colour many such crystals, are missing.", "The onsets share the error of HSE06's gap. In our tests on 44 magnetic insulators of 3d metals, HSE06 missed the measured gap, mostly an edge of absorption, by 0.7 eV on average, and was usually too wide.", "The remaining notes are on the crystal's structure and ground state.", "In our tests on five chlorides and bromides, the gap in r²SCAN with a U was up to 1.5 eV too narrow.", "r²SCAN+U+rVV10 can choose the wrong magnetic order, or give one to a crystal that really has none."], "caution": "The crystal's structure or ground state is in some doubt; see the notes after the results.", "values": {"refractive_index_at_long_wavelengths": 1.7, "electronic_permittivity": 2.9, "refractive_index_at_589_nm": 1.73, "refractive_index_at_589_nm_by_polarisation": {"at 28° from b": 1.72, "at 36° from c": 1.73, "at 39° from a": 1.75}, "birefringence_at_long_wavelengths": 0.025, "birefringence_at_589_nm": 0.029, "abbe_number": 34, "onset_of_direct_absorption_at_1_per_μm_eV": 3.96, "onset_above_band_gap_eV": 0.3, "onset_of_direct_absorption_at_10_per_μm_eV": 5.19, "direct_absorption_at_589_nm_per_μm": 0, "efficiency_of_an_ideal_solar_cell_0.5_μm_thick_by_direct_absorption_percent": 0.2}, "structure": {"cell": {"a": 6.483, "b": 6.709, "c": 6.858, "alpha": 108.14, "beta": 96.13, "gamma": 110.99}, "sites": [["Rb", "1a", 0, 0, 0], ["Li", "1a", 0.3888, 0.8721, 0.3643], ["Fe", "1a", 0.318, 0.458, 0.6889], ["Fe", "1a", 0.7691, 0.4977, 0.3141], ["Cl", "1a", 0.0652, 0.5388, 0.15], ["Cl", "1a", 0.1635, 0.0605, 0.536], ["Cl", "1a", 0.5601, 0.5654, 1.0105], ["Cl", "1a", 0.5737, 0.6961, 0.5415], ["Cl", "1a", 0.5366, 0.1023, 0.1728], ["Cl", "1a", 0.9929, 0.5274, 0.645]], "relaxed_in": "r²SCAN+U+rVV10 (U = 2.5 eV on Fe)", "starting_structure": "a calculated one from the Alexandria database"}, "ground_state": {"method": "r²SCAN+U+rVV10", "program": "dft", "energy_above_hull_meV_per_atom": 86, "magnetic_order": "ferrimagnetic"}, "notes_on_the_results": {"notes": ["Every transition is moved up by 0.77 eV, which makes the least direct gap 3.73 eV, as in HSE06. The band gap in HSE06 is 3.67 eV, and without a phonon or the flip of a spin nothing is absorbed between the two.", "The transition across r²SCAN+U+rVV10's least direct gap, at Γ, is weak: its Kane energy 2|p|²/m is 0.01 eV, as a mean over polarisations. The first transition at that point whose mean Kane energy is 1 eV or more lies 2.24 eV higher.", "Some polarisation reaches 1 per μm at 3.77 eV, and each has done so by 4.20 eV. But they don't all reach it at once until 4.88 eV.", "Up to 11 eV, the mean ε₂, smoothed by 0.1 eV, has a peak of 1.2 at 5.5 eV.", "The remaining notes are on the crystal's structure and ground state.", "The crystal's relaxation moved far from the starting structure.", "Its opposed Fe moments are equal, as in an antiferromagnet, and it counts as ferrimagnetic only because no symmetry relates their sites."]}, "run_times": {"this_property": ["HSE06 single point with band energies (10 atoms, 36 k-points, bands at 7 k-points, spin-polarised): 39 s on 16 vCPUs (AMD EPYC).", "r²SCAN+U+rVV10 single point with independent-particle optics (10 atoms, 180 k-points, 90-point k-mesh for the optics, 100 bands, k·p interpolation between the k-points, spin-polarised): 37 s on 16 vCPUs (AMD EPYC).", "r²SCAN+U+rVV10 single point with independent-particle optics (10 atoms, 180 k-points, 1 k-point for the optics, 31 empty bands, spin-polarised): 70 s on 16 vCPUs (AMD EPYC).", "Together these used 39 vCPU-minutes."]}}